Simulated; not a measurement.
{"formula": "La2FeN3", "space_group": "C2/c", "property": "magnetic ground state among collinear orders", "method": {"name": "r²SCAN", "program": "dft", "known_error": "On insulators without a U in our tests, it told rightly whether a magnet has a net moment or is an antiferromagnet in 124 of 135, missed measured ordered moments by 0.4 μB on average, and gave an order to 9 of 22 that really have none. Its competing phases and elements may have used any of our builds. Put on one zero, their energies agreed within 0.13 meV per atom in nine of ten, but about one magnetic run in fifty ended in another state."}, "notes": ["The moments are spins alone, and a site's is that within a sphere whose radius is about 0.4 of its atom's shortest bond.", "A label such as N3 counts that element's sites, in the structure's order."], "caution": "Some of these results are doubtful; see the notes after them.", "values": {"magnetic_order": "antiferromagnetic", "kind_of_order_is_decided_in_this_method": true, "net_moment_μB_per_formula_unit": 0.0, "site_moments_μB": {"Fe": [2.92, -2.92], "N3": [0.08, -0.08], "N4": [0.13, -0.13]}, "list_of_orders": [{"order": "the ground state's order (spins opposed in all of the Fe–Fe pairs at 2.83 Å, all at 3.86 Å, all at 4.87 Å and all at 5.87 Å)", "energy_meV_per_magnetic_atom": -370}, {"order": "spins opposed in all of the Fe–Fe pairs at 2.83 Å, all at 3.86 Å, none at 4.87 Å and none at 5.87 Å", "energy_meV_per_magnetic_atom": -367}, {"order": "spins opposed in all of the Fe–Fe pairs at 2.83 Å, all at 3.86 Å, all at 4.87 Å and none at 5.87 Å", "energy_meV_per_magnetic_atom": -363}, {"order": "spins opposed in all of the Fe–Fe pairs at 2.83 Å, all at 3.86 Å, none at 4.87 Å and all at 5.87 Å", "energy_meV_per_magnetic_atom": -359}, {"order": "parallel spins", "energy_meV_per_magnetic_atom": 0}]}, "structure": {"cell": {"a": 5.531, "b": 10.993, "c": 12.009, "beta": 93.23}, "sites": [["La", "8f", 0.236, 0.2049, 0.3489], ["La", "8f", 0.241, 0.1047, 0.9283], ["Fe", "8f", 0.2236, 0.5002, 0.8309], ["N", "4e", 0, 0.3972, 0.25], ["N", "4e", 0, 1.0024, 0.25], ["N", "8f", 0.1851, 0.3241, 0.8693], ["N", "8f", 0.2272, 0.0988, 0.5355]], "relaxed_in": "r²SCAN", "starting_structure": "a calculated one from the Alexandria database"}, "ground_state": {"method": "r²SCAN", "program": "dft", "energy_above_hull_meV_per_atom": 0}, "notes_on_the_results": {"notes": ["By their coarse meshes of k-points, the list's energies can be several meV off.", "Spins are opposed in all of the Fe–Fe pairs at 3.06 Å and in all at 3.71 Å. The spins form alternating (110) layers, 2.2 to 2.7 Å apart. The pairs that N bridges at over 140° are Fe–N–Fe at 3.71 Å (178°), all opposed.", "No state is clearly lower than this one, of those found from 14 collinear starts. The list's distances and energies, per Fe, are from rougher runs with fewer k-points, on the structure relaxed from parallel spins. With the two compared states relaxed and with the full k-points, this state lies 459 meV per Fe below parallel spins. The list leaves out further states, from −233 up. In the list, the state at 0 is a metal.", "Without a U, the gap in r²SCAN of a compound with moments on an open d shell can be several times too narrow."]}}